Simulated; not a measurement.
{"material": "R32 Ni₃S₂(10-11) on Ccce AuSn₄(010)", "family": "joints between two conductors", "design": {"substrate": "AuSn4", "film": "Ni3S2", "fit": 1}, "method": "One abrupt interface between two stoichiometric slabs in vacuum, at 0 K, with the film strained to the substrate. Indices are on the axes of each space group's standard setting. Each crystal was relaxed beforehand in r²SCAN+rVV10 in VASP. The learned potential PET-MAD ranked its faces and endings, and with D3 chose the arrangement, and but for magnetic metals and some other magnets set the film's thinning and inner displacements and each slab's far face, which DFT holds as they are. r²SCAN+rVV10 in our DFT code (PAW, 480 eV, dipole correction) relaxed up to 6 Å on each side of the interface, and the same atoms of each slab alone, for up to three pairs of endings. The values are those of the pair with the highest work of separation less the cost of its two cuts, which is the potential's less what the bare slabs gain in DFT.", "check_against_measurements": {"summary": "The works were compared with published values for 30 pairs. The 6 pairs of solid elements, whose values rest on estimated surface energies, were 0.27 J/m² off (root mean square), but the 24 of a metal on a carbide, nitride or boride, mostly measured as liquid drops and then raised by 28% (the median by which the solid metals' calculated surface energies exceed their liquids' measured surface tensions), were 1.3 J/m² too high on average, and their differences hardly beat predicting none (1.15 against 1.26 J/m²). The work functions of 41 faces, nearly all of elements, were 0.31 eV off, and 0.11 eV too low on average. Works between other compounds, and the distance, are unchecked. About a fifth of the library was added after this comparison: most of its magnets, ordered alloys and semimetals, every crystal of over 24 atoms, and those with Pr, Nd or a noble gas.", "properties": {"work of separation": {"bar": "missed, with an error in a change of 1.18 J/m², against a bar of 0.45 and 1.44 for predicting no change", "least_change_taken_as_resolved": "1.45 J/m²"}, "contact potential": {"bar": "missed, with an error in a change of 0.41 eV, against a bar of 0.30 and 0.82 for predicting no change", "least_change_taken_as_resolved": "0.45 eV"}}}, "warnings": ["Nothing tests how far the two crystals would react in time, or whether this interface could be grown. Other faces, endings or oxygen contents can give very different values."], "caution": "Some of these results are doubtful; see the notes after them.", "substrate": {"formula": "AuSn4", "space_group": "Ccce", "lattice_lengths_A": [6.533, 11.803, 6.516], "face": "(010)", "cells_in_the_ending": 1, "outer_planes_before_relaxing": "Au, Sn₄ at 1.5 Å (the cut goes through a plane of Au₂, and leaves it partly filled, with Au)", "on_the_relaxed_bare_face": "each element's outermost atom lies at a depth of 0.0 Å for Au and 0.4 Å for Sn", "bare_work_function_eV": 4.35}, "film": {"formula": "Ni3S2", "space_group": "R32", "lattice_lengths_A": [5.659, 5.659, 7.032], "face": "(10-11)", "cells_in_the_ending": 1, "outer_planes_before_relaxing": "NiS, Ni at 1.0 Å, NiS at 2.0 Å", "on_the_relaxed_bare_face": "each element's outermost atom lies at a depth of 0.0 Å for S and 0.1 Å for Ni", "note": "The lattice lengths are the unstrained crystal's, and the bare levels the strained film's.", "bare_work_function_eV": 4.68}, "fit": "5 cells of Ni₃S₂(10-11) on 2 of AuSn₄(010), with [2-1-1-3] along [101], in 85.1 Å² and 115 atoms; the film is strained by +3.0% and +2.2% in the plane and −2.4% along its normal", "values": {"work_of_separation_J_per_m2": 0.87, "shortest_distance_across_A": 2.65, "contact_potential_eV": 0.33}, "standard_errors": {}, "definitions": {"work_of_separation_J_per_m2": "The energy to part the interface into two relaxed slabs, with the film still strained.", "shortest_distance_across_A": "The shortest distance between an atom of the substrate and one of the film.", "contact_potential_eV": "The film's work function less the substrate's, on the bare faces that join."}, "search": ["the learned potential PET-MAD, with D3's dispersion, relaxed 32 placings, and has a work of separation of 1.00 J/m² for this one", "AuSn₄ ends, before relaxing and in one cell of its face, in Au, Sn₄ at 1.5 Å (the cut goes through a plane of Au₂, and leaves it partly filled, with Au)", "Ni₃S₂ ends, before relaxing and in one cell of its face, in NiS, Ni at 1.0 Å, NiS at 2.0 Å", "Ni₃S₂ is chiral, and the search may have laid it in either hand"], "other_endings": [], "bonding": "shortest distance across 2.65 Å (S–Sn, the film's atom first); contacts within 1.17 times their covalent radii and 0.7 Å of both atoms' shortest: S–Sn 4.7 per nm² at 2.65–2.82 Å, Ni–Sn 14.1 per nm² at 2.65–2.96 Å, S–Au 1.2 per nm² at 2.68 Å, Ni–Au 3.5 per nm² at 2.75–2.95 Å", "structure": {"cell_A": [[6.516, 6.533, 0.0], [-6.516, 6.533, 0.0], [0.0, 0.0, 34.56]], "symbols": "Au Sn Sn Sn Sn Sn Sn Sn Sn Au Au Sn Sn Sn Sn Sn Sn Sn Sn Au Au Sn Sn Sn Sn Sn Sn Sn Sn Au Au Sn Sn Sn Sn Sn Sn Sn Sn Au Ni S Ni S Ni Ni S Ni S Ni Ni S Ni S Ni Ni S Ni S Ni Ni S Ni S Ni Ni S Ni S Ni Ni S Ni S Ni Ni S Ni S Ni Ni S Ni S Ni Ni S Ni S Ni Ni S Ni S Ni Ni S Ni S Ni Ni S Ni S Ni Ni S Ni S Ni Ni S Ni S Ni", "substrate_atoms": 40, "positions_from_the_learned_potential_A": [[-0.0, 13.06, 6.55], [-1.82, 11.2, 7.0], [1.81, 1.85, 6.99], [-1.86, 8.36, 6.94], [1.85, 4.7, 6.93], [5.44, 5.46, 9.8], [1.08, 1.08, 9.8], [-2.18, 8.73, 9.83], [2.18, 4.35, 9.83], [-0.0, 3.27, 11.35], [-3.26, 6.53, 11.35], [-1.09, 7.62, 12.8], [1.07, 5.42, 12.95], [4.32, 4.35, 12.84], [-4.36, 8.6, 13.02], [-0.12, 7.46, 15.61], [2.05, 3.99, 15.53], [-0.97, 11.04, 15.6], [-3.57, 6.5, 15.48], [-2.33, 8.8, 16.41], [-0.0, 6.52, 6.55], [-1.82, 4.67, 7.0], [1.81, 8.38, 6.99], [4.66, 8.36, 6.94], [-4.66, 4.7, 6.93], [-1.07, 5.46, 9.8], [1.08, 7.62, 9.8], [-2.18, 2.19, 9.83], [-4.34, 4.35, 9.83], [-0.0, 9.8, 11.35], [3.26, 6.53, 11.35], [-1.05, 1.09, 13.01], [-5.25, 5.28, 13.03], [-2.04, 4.36, 13.14], [2.15, 8.63, 13.16], [0.14, 0.83, 16.31], [1.84, 9.9, 16.32], [-0.86, 4.54, 16.32], [3.26, 6.57, 16.35], [-2.19, 2.33, 15.24], [-3.35, 8.12, 27.89], [-1.16, 7.99, 28.01], [-0.54, 5.98, 27.06], [-2.53, 5.31, 26.08], [-0.27, 8.2, 25.98], [-3.47, 8.3, 24.11], [-1.23, 7.98, 24.04], [-0.56, 6.02, 23.1], [-2.53, 5.38, 22.17], [-0.21, 8.3, 22.1], [-3.41, 8.4, 20.22], [-1.16, 8.12, 20.11], [-0.55, 6.17, 19.18], [-2.52, 5.57, 18.31], [-4.03, 7.22, 18.06], [-2.05, 4.2, 27.89], [0.14, 4.07, 28.01], [0.76, 2.06, 27.06], [-1.23, 1.39, 26.08], [1.04, 4.28, 25.98], [-2.17, 4.38, 24.11], [0.07, 4.06, 24.04], [0.74, 2.1, 23.1], [-1.23, 1.46, 22.17], [1.1, 4.39, 22.11], [-2.13, 4.48, 20.2], [0.12, 4.22, 20.14], [0.79, 2.26, 19.25], [-1.16, 1.7, 18.4], [-2.7, 3.26, 18.04], [5.77, 6.81, 27.89], [-5.07, 6.68, 28.01], [-4.45, 4.67, 27.06], [0.07, 10.53, 26.08], [-4.18, 6.89, 25.98], [5.65, 7.0, 24.11], [-5.14, 6.67, 24.04], [-4.47, 4.72, 23.1], [0.08, 10.62, 22.17], [-4.12, 6.99, 22.1], [5.71, 7.07, 20.2], [-5.06, 6.8, 20.1], [-4.42, 4.86, 19.12], [0.11, 10.76, 18.37], [5.14, 5.83, 18.0], [0.56, 9.42, 27.89], [2.75, 9.3, 28.01], [3.37, 7.29, 27.06], [1.38, 6.61, 26.08], [-2.87, 2.97, 25.98], [0.44, 9.61, 24.11], [2.68, 9.28, 24.04], [3.35, 7.33, 23.1], [1.39, 6.7, 22.17], [-2.82, 3.07, 22.09], [0.51, 9.7, 20.22], [2.76, 9.41, 20.08], [3.39, 7.44, 19.04], [1.37, 6.8, 18.31], [-0.05, 8.48, 18.07], [1.86, 5.5, 27.89], [4.05, 5.38, 28.01], [-1.84, 9.9, 27.06], [2.68, 2.69, 26.08], [4.94, 5.58, 25.98], [1.74, 5.69, 24.11], [3.98, 5.36, 24.04], [-1.86, 9.94, 23.1], [2.69, 2.78, 22.18], [5.0, 5.68, 22.09], [1.79, 5.8, 20.21], [4.06, 5.51, 20.08], [-1.84, 10.07, 19.15], [2.66, 2.95, 18.38], [1.11, 4.53, 18.11]], "relaxed_positions_A": [[-0.0, 13.06, 6.55], [-1.82, 11.2, 7.0], [1.81, 1.85, 6.99], [-1.86, 8.36, 6.94], [1.85, 4.7, 6.93], [5.44, 5.46, 9.8], [1.08, 1.08, 9.8], [-2.18, 8.73, 9.83], [2.18, 4.35, 9.83], [0.0, 3.27, 11.35], [-3.26, 6.53, 11.35], [-1.66, 8.11, 13.08], [1.3, 5.13, 13.06], [4.6, 4.66, 13.01], [-4.92, 8.05, 13.17], [0.0, 7.44, 15.7], [2.07, 3.74, 15.6], [-0.86, 11.25, 15.78], [-3.4, 6.42, 15.75], [-2.19, 8.86, 16.52], [-0.0, 6.52, 6.55], [-1.82, 4.67, 7.0], [1.81, 8.38, 6.99], [4.66, 8.36, 6.94], [-4.66, 4.7, 6.93], [-1.07, 5.46, 9.8], [1.08, 7.62, 9.8], [-2.18, 2.19, 9.83], [-4.34, 4.35, 9.83], [0.0, 9.8, 11.35], [3.26, 6.53, 11.35], [-1.47, 1.41, 13.12], [-4.92, 4.91, 13.13], [-1.8, 4.7, 13.21], [1.73, 8.31, 13.19], [0.35, 1.04, 16.49], [1.79, 9.95, 16.47], [-0.82, 4.55, 16.48], [3.18, 6.45, 16.48], [-2.28, 2.35, 15.56], [-3.34, 8.18, 28.05], [-1.15, 8.05, 28.17], [-0.53, 6.04, 27.23], [-2.52, 5.37, 26.24], [-0.26, 8.26, 26.15], [-3.46, 8.37, 24.27], [-1.22, 8.04, 24.2], [-0.55, 6.09, 23.27], [-2.51, 5.44, 22.33], [-0.19, 8.35, 22.26], [-3.4, 8.45, 20.37], [-1.14, 8.17, 20.26], [-0.52, 6.21, 19.32], [-2.49, 5.63, 18.48], [-4.02, 7.28, 18.21], [-2.04, 4.26, 28.05], [0.15, 4.13, 28.17], [0.77, 2.12, 27.23], [-1.22, 1.45, 26.24], [1.05, 4.34, 26.15], [-2.15, 4.45, 24.27], [0.08, 4.12, 24.2], [0.76, 2.17, 23.27], [-1.21, 1.52, 22.34], [1.11, 4.44, 22.27], [-2.11, 4.53, 20.34], [0.14, 4.26, 20.29], [0.79, 2.3, 19.34], [-1.17, 1.69, 18.55], [-2.69, 3.29, 18.17], [5.78, 6.87, 28.05], [-5.06, 6.75, 28.17], [-4.44, 4.74, 27.23], [0.09, 10.6, 26.24], [-4.16, 6.95, 26.15], [5.67, 7.06, 24.27], [-5.13, 6.73, 24.2], [-4.46, 4.78, 23.27], [0.09, 10.67, 22.34], [-4.1, 7.05, 22.26], [5.73, 7.13, 20.37], [-5.04, 6.86, 20.26], [-4.4, 4.91, 19.28], [0.13, 10.83, 18.55], [5.12, 5.9, 18.2], [0.57, 9.48, 28.05], [2.76, 9.36, 28.17], [3.38, 7.35, 27.23], [1.39, 6.68, 26.24], [-2.86, 3.03, 26.15], [0.45, 9.67, 24.27], [2.69, 9.35, 24.2], [3.36, 7.39, 23.27], [1.4, 6.76, 22.34], [-2.8, 3.12, 22.25], [0.53, 9.75, 20.38], [2.77, 9.46, 20.24], [3.39, 7.5, 19.24], [1.4, 6.87, 18.48], [-0.04, 8.53, 18.21], [1.87, 5.57, 28.05], [4.06, 5.44, 28.17], [-1.83, 9.96, 27.23], [2.69, 2.76, 26.24], [4.96, 5.65, 26.15], [1.76, 5.75, 24.27], [3.99, 5.43, 24.2], [-1.85, 10.01, 23.27], [2.7, 2.84, 22.34], [5.02, 5.74, 22.26], [1.81, 5.84, 20.36], [4.06, 5.56, 20.26], [-1.82, 10.13, 19.3], [2.7, 3.01, 18.54], [1.15, 4.58, 18.25]], "largest_force_eV_per_A": 0.041}, "notes_on_the_results": {"warnings": ["The joined cell has rearranged, moving an atom of Au in AuSn₄ by 2.2 Å, and another search could end elsewhere.", "In the joined cell, through much of the slab of AuSn₄, some distances between neighbours have changed by about 0.4 Å beyond any strain, so it may no longer have the structure that is named."]}, "run_times": ["structure search with the learned potential PET-MAD and D3 (115 atoms): 137 s on 16 vCPUs (Intel Xeon).", "r²SCAN+rVV10 relaxation of a slab in our DFT code, 3 runs (40 to 115 atoms): 47 to 402 s each on 16 vCPUs (AMD EPYC).", "r²SCAN+rVV10 single point of a slab in our DFT code, 3 runs (40 to 115 atoms): 68 to 306 s each on 16 vCPUs (AMD EPYC)."]}